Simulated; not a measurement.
{"material": "amorphous Zr₂Al₂O₇", "defect": "Hf in place of Zr", "method": "These results are calculated by density functional theory, in the hybrid HSE06 unless a key names another functional. The film is modelled by 6 periodic cells, with no surface, which were chosen from 8 for a low energy and a wide gap. First the learned potential PET-MAD-S 1.6 quenched them from the melt at about 60 K/ps, with springs to keep hot anions from pairing. r²SCAN then aged each by keeping whichever of over 100 local disturbances lowered it, and r²SCAN+rVV10 relaxed it to zero stress. Plain r²SCAN then relaxed its atoms once more. Each site is a random Zr atom of a cell. The film only relaxes about the defect, and isn't melted or annealed with it, so an impurity that was there during growth may be bonded otherwise. Our plane-wave PAW DFT code relaxed each charge at fixed volume and spin, first in r²SCAN (500 eV) from distorted starts and from the neighbouring charges' structures, and then in HSE06 (450 eV) from the best of those, at Γ. Spin–orbit coupling and zero-point motion are left out. Charged cells have Kumagai and Oba's correction, and vertical levels that of Gake et al., both in our own code, with the film's dielectric constants from perturbation theory in r²SCAN, at Γ in one to three of its cells.", "known_error": "In our tests, mostly on vacancies, H and main-group guests in oxides and nitrides, a site's thermodynamic level in HSE06 moved by 0.05 eV in VASP at the same structures (root mean square), by 0.2 in a cell four times as large, and by 0.2 with 60% more starts, which moved a mean of six sites by 0.1. Most hardly moved, and a few by 1 eV or more. Those starts moved HSE06's vertical levels by 0.4 eV, and formation energies in both HSE06 and r²SCAN by 0.2, apart from two sites in Si₃N₄. Where we compared them, HSE06's gaps of such cells lay from about 1.5 eV under measured ones (SiO₂ and AlN) to about 1 over (Nb₂O₅), so whether a level near an edge is in a real film's gap isn't settled.", "check_against_measurements": "In HSE06, eleven vertical levels in amorphous oxides were 0.9 eV from measured absorption, photoemission and detrapping energies (root mean square), which misses our bar of 0.6, though an absorption also has the attraction that these leave out. The error in a change was 1.2 eV, against 2.1 for predicting none. HSE06's thermodynamic levels in two silicate glasses failed against redox potentials in melts: under 80% of pairs were in order, and changes were worse than predicting none. A melt compensates each charge and these cells don't, and the errors follow the defect's charge, by about 1 eV for each unit.", "definitions": "A level is the Fermi level at which two relaxed charges are equal in energy, whatever barrier lies between them. A vertical level keeps the atoms of its first charge, and has no attraction between electron and hole. Each method's edges are its own highest filled and lowest empty levels of the same cell with nothing added. They can be tail states, and they and the film's own traps can lie on the miscoordinated atoms that a fast quench leaves. U is the level at which a charge gains an electron less that at which it loses one. It is given only at sites where every carrier is on or beside the defect, and the spin on the Hf changes in both steps with no bond between anions made or broken, so its mean needn't be the difference of the mean levels. A carrier counts as spread if under about half of it lies in a sphere of 15 atoms' volume. So small a cell can't hold a shallow, hydrogen-like state. A state with no unpaired electron is spin-restricted. Each method has its own state of each charge, which is the lowest that it found, except that one with a spread carrier has to be 0.7 eV lower to count, and one with a carrier trapped elsewhere 0.5 eV. Charges that weren't tried can be lower, as the film itself can trap further carriers. A bond is any contact within 0.45 Å of the covalent radii's sum that no third atom bridges at over 80°. Formation energies have the Fermi level at the method's own valence edge, and exchange atoms with hcp Hf and ω-Zr. They leave out what the glass itself gained, where undoing the defect shows a gain. If the Hf held all the change, its formal valence would be the charge plus 4. An atom's spin or share is that in its Voronoi cell.", "charges_tried": ["+1", "0", "−1"], "site": "4 of 6", "place_angstrom": [10.46, 10.26, 10.58], "bonds_of_the_Zr_that_was_there_in_r2scan": "O at 2.06, O at 2.09, O at 2.09, O at 2.13, O at 2.15, O at 2.18, O at 2.49 Å", "the_host_cells_atoms_by_number_of_bonds_in_r2scan": {"Al": {"4": 10, "5": 8, "6": 2}, "O": {"2": 2, "3": 54, "4": 13, "5": 1}, "Zr": {"5": 1, "6": 8, "7": 10, "8": 1}}, "structure_before_relaxing_made_from_the_r2scan_host": {"lattice_angstrom": [[10.825, 0.363, -0.146], [0.36, 10.8, 0.11], [-0.147, 0.114, 10.931]], "positions_angstrom": {"Al1": [8.62, 1.6, 8.9], "Al2": [7.58, 10.21, 0.3], "Al3": [9.9, 3.07, 6.56], "Al4": [7.28, 7.01, 9.49], "Al5": [2.55, 7.29, 1.94], "Al6": [4.23, 2.61, 1.33], "Al7": [7.4, 5.77, 1.21], "Al8": [0.47, 0.32, 7.69], "Al9": [0.63, 0.97, 4.49], "Al10": [3.41, 1.1, 4.15], "Al11": [5.43, 6.5, 3.53], "Al12": [4.3, 4.5, 7.26], "Al13": [2.96, 9.18, 3.81], "Al14": [6.0, 3.12, 3.83], "Al15": [-0.04, 1.85, 0.77], "Al16": [7.26, 8.46, 2.86], "Al17": [5.66, 9.37, 5.38], "Al18": [8.4, 4.58, 8.65], "Al19": [2.14, 2.72, 6.81], "Al20": [8.94, 8.15, 7.1], "O21": [10.21, 2.54, 4.97], "O22": [6.53, 9.32, 1.5], "O23": [3.67, 8.76, 9.24], "O24": [0.43, 10.71, 1.55], "O25": [4.21, 10.71, 0.08], "O26": [4.81, 0.51, 8.17], "O27": [4.79, 2.16, 4.75], "O28": [2.15, 1.82, 5.27], "O29": [8.53, 4.0, 7.0], "O30": [3.69, 6.69, 3.3], "O31": [4.61, 6.11, 6.29], "O32": [0.76, 6.1, 5.64], "O33": [2.18, 10.78, 3.63], "O34": [6.29, 4.76, 0.22], "O35": [-0.23, 4.74, 3.29], "O36": [3.4, 4.2, 1.33], "O37": [8.05, 9.9, 3.7], "O38": [4.32, 10.17, 4.61], "O39": [8.63, 4.89, 4.64], "O40": [10.26, 11.22, 3.91], "O41": [4.17, 5.38, 8.77], "O42": [3.5, 7.03, 0.4], "O43": [6.34, 9.62, 10.0], "O44": [1.32, 6.0, 1.52], "O45": [7.97, 8.26, 8.53], "O46": [9.11, 2.29, 1.45], "O47": [7.23, 1.41, 7.67], "O48": [8.36, 7.0, 5.92], "O49": [5.66, 8.69, 7.03], "O50": [9.15, 9.68, 1.04], "O51": [2.59, 8.17, 5.22], "O52": [3.8, 2.76, 7.63], "O53": [1.46, 5.86, 9.66], "O54": [1.82, 1.6, 0.18], "O55": [6.36, 6.85, 2.08], "O56": [3.65, 8.99, 2.11], "O57": [10.57, 7.65, 7.48], "O58": [10.7, 8.15, 10.39], "O59": [1.82, 1.35, 8.07], "O60": [0.53, 3.49, 7.22], "O61": [8.59, 10.71, 9.57], "O62": [8.31, 6.47, 10.85], "O63": [1.35, 8.34, 2.83], "O64": [5.57, 7.18, 9.95], "O65": [4.28, 2.88, 10.47], "O66": [8.04, 4.44, 2.07], "O67": [5.87, 3.84, 6.74], "O68": [10.41, 8.63, 4.76], "O69": [6.79, 1.08, 0.3], "O70": [8.05, 3.19, 9.64], "O71": [8.78, 9.86, 6.69], "O72": [3.44, 1.49, 2.39], "O73": [2.33, 7.25, 7.62], "O74": [7.53, 2.31, 4.31], "O75": [1.0, 10.54, 6.13], "O76": [5.95, 4.93, 4.22], "O77": [0.12, 3.72, 0.63], "O78": [2.59, 4.58, 6.71], "O79": [10.08, 1.5, 10.01], "O80": [9.78, 1.59, 7.48], "O81": [2.48, 4.45, 4.0], "O82": [8.9, 7.62, 2.83], "O83": [6.11, 8.03, 4.27], "O84": [0.55, 2.24, 2.78], "O85": [1.88, 9.37, 0.04], "O86": [9.94, 5.39, 8.88], "O87": [7.17, 5.76, 8.25], "O88": [0.75, 9.53, 8.53], "O89": [5.77, 2.88, 2.13], "O90": [6.55, 10.82, 5.9], "Zr91": [4.49, 7.41, 8.03], "Zr92": [0.79, 5.48, 7.75], "Zr93": [1.76, 7.99, 9.61], "Zr94": [8.18, 0.37, 4.97], "Zr95": [7.35, 2.85, 0.66], "Zr96": [2.52, 10.81, 1.46], "Zr97": [4.41, 5.19, -0.19], "Zr98": [9.41, 3.4, 3.21], "Zr99": [5.48, 1.82, 6.74], "Zr100": [9.79, 6.57, 4.32], "Zr101": [1.53, 4.06, 2.33], "Zr102": [7.21, 5.27, 6.0], "Zr103": [2.76, 5.99, 5.14], "Zr104": [10.26, 9.55, 2.82], "Zr105": [10.56, 6.12, 10.76], "Zr106": [4.77, 8.91, 11.19], "Zr107": [3.39, 1.39, 9.45], "Zr108": [0.95, 8.51, 6.37], "Zr109": [7.04, 10.16, 8.16], "Hf110": [10.46, 10.26, 10.58]}}, "gap_in_hse06_ev": 5.17, "gap_in_r2scan_ev": 4.0, "levels": [{"charges": "+1/0", "above_valence_edge_in_hse06_ev": 0.64, "below_conduction_edge_in_hse06_ev": 4.54, "above_valence_edge_in_r2scan_ev": 0.0, "notes_on_hse06": ["Here the spin changes on the atoms beside the Hf, and hardly on the Hf itself."]}, {"charges": "0/−1", "above_valence_edge_in_hse06_ev": 4.55, "below_conduction_edge_in_hse06_ev": 0.62, "above_valence_edge_in_r2scan_ev": 3.7, "notes_on_hse06": ["Here a carrier lies mainly on the film's atoms beyond the defect's first neighbours at charge −1, in a trap that the film has anyway or that the defect made."]}], "vertical_levels": [{"from_charge": "+1", "to_charge": "0", "above_valence_edge_in_hse06_ev": 2.32, "below_conduction_edge_in_hse06_ev": 2.86}], "states_in_hse06": [{"charge": "+1", "unpaired_electrons": 1, "carriers": "on or beside the defect", "lowest_of_the_charges_tried_at_fermi_levels": "below 0.64 eV", "formation_energy_in_r2scan_ev": -0.17, "correction_included_in_hse06_ev": 0.2, "bonds_of_the_added_Hf": "O at 2.04, O at 2.07, O at 2.07, O at 2.08, O at 2.08, O at 2.21, O at 2.40 Å", "atoms_with_most_spin": [{"atom": "O85", "spin": 0.54, "from_the_added_atom_angstrom": 2.2, "bonds": "Zr at 2.15, Zr at 2.16, Hf at 2.21 Å"}, {"atom": "O24", "spin": 0.41, "from_the_added_atom_angstrom": 2.1, "bonds": "Hf at 2.08, Zr at 2.13, Zr at 2.23 Å"}], "other_minima": [{"uncorrected_energy_over_this_in_hse06_ev": -0.17, "unpaired_electrons": 1, "carriers": "some trapped elsewhere in the film"}], "unpaired_electrons_tried_in_either_method": [1], "starts": {"HSE06": 3, "r²SCAN": 8}, "largest_force_ev_per_angstrom": 0.033, "relaxed_positions_of_atoms_that_moved_over_0.15_angstrom": {"Al9": [0.64, 0.84, 4.61], "Al15": [-0.01, 2.01, 0.66], "O24": [0.52, 10.38, 1.53], "O84": [0.57, 2.27, 2.56], "O85": [1.84, 9.53, 0.06]}}, {"charge": "0", "unpaired_electrons": 0, "lowest_of_the_charges_tried_at_fermi_levels": "above 0.64 eV and below 4.55 eV", "formation_energy_in_r2scan_ev": -0.17, "bonds_of_the_added_Hf": "O at 2.04, O at 2.07, O at 2.07, O at 2.12, O at 2.13, O at 2.16, O at 2.50 Å", "unpaired_electrons_tried_in_either_method": [0], "starts": {"HSE06": 1, "r²SCAN": 8}, "largest_force_ev_per_angstrom": 0.026}, {"charge": "−1", "unpaired_electrons": 1, "carriers": "some trapped elsewhere in the film", "lowest_of_the_charges_tried_at_fermi_levels": "above 4.55 eV", "formation_energy_in_r2scan_ev": 3.53, "correction_included_in_hse06_ev": 0.02, "bonds_of_the_added_Hf": "O at 2.06, O at 2.08, O at 2.09, O at 2.11, O at 2.11, O at 2.18, O at 2.46 Å", "atoms_with_most_spin": [{"atom": "Zr91", "spin": 0.27, "from_the_added_atom_angstrom": 6.0, "bonds": "O at 2.06, O at 2.09, O at 2.14, O at 2.16, O at 2.22, O at 2.23 Å"}, {"atom": "Zr93", "spin": 0.21, "from_the_added_atom_angstrom": 3.1, "bonds": "O at 2.05, O at 2.06, O at 2.17, O at 2.20, O at 2.20, O at 2.22, O at 2.34 Å"}, {"atom": "Zr97", "spin": 0.17, "from_the_added_atom_angstrom": 6.4, "bonds": "O at 1.97, O at 2.01, O at 2.11, O at 2.15, O at 2.35, O at 2.58 Å"}], "other_minima": [{"uncorrected_energy_over_this_in_hse06_ev": 0.58, "unpaired_electrons": 1, "carriers": "on or beside the defect"}], "unpaired_electrons_tried_in_either_method": [1], "starts": {"HSE06": 2, "r²SCAN": 8}, "largest_force_ev_per_angstrom": 0.028, "relaxed_positions_of_atoms_that_moved_over_0.15_angstrom": {"O41": [4.29, 5.3, 8.69], "Zr93": [1.92, 7.97, 9.67]}}]}